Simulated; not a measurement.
{"formula": "Cd2GeSiP4", "space_group": "I-4", "property": "effective masses", "method": {"name": "r²SCAN without spin–orbit coupling or phonons, as the bare bands' conductivity masses, averaged over each edge's carriers at 300 K", "program": "The DFT code and BoltzTraP2 26.3.1", "known_error": "In our tests against HSE06 with spin–orbit coupling, r²SCAN's mean masses were 8% off for the electrons of 12 semiconductors and 13% off for the holes of nine, which were mostly too light."}, "notes": ["A carrier's mass is the harmonic mean over directions.", "The distance to the next band is the least at one k-point, among the states within 0.1 eV of the edge.", "Coordinates of k are in the reciprocal axes of the conventional cell.", "The remaining notes are on the crystal's structure and ground state.", "The gap in r²SCAN is typically 20 to 30% too narrow, by our tests."], "caution": "Some of these results are doubtful; see the notes after them.", "values": {"electron_mass_mₑ": 0.32, "electron_masses_by_direction_mₑ": {"in the ab plane": 0.32, "along c": 0.31}, "electron_density_of_states_mass_mₑ": 0.58, "effective_density_of_conduction_states_at_300_K_per_cm3": 1.1e+19, "conduction_bottom_at": "zone-boundary point k = (0.5, 0.5, 0)", "distance_to_the_next_conduction_band_eV": 0.1, "hole_mass_mₑ": 0.45, "hole_masses_by_direction_mₑ": {"in the ab plane": 0.56, "along c": 0.31}, "hole_density_of_states_mass_mₑ": 0.46, "effective_density_of_valence_states_at_300_K_per_cm3": 7.8e+18, "valence_top_at": "Γ", "distance_to_the_next_valence_band_eV": 0.17}, "structure": {"cell": {"a": 5.73, "c": 10.643}, "sites": [["Cd", "2a", 0, 0, 0], ["Cd", "2c", 0, 0.5, 0.25], ["Ge", "2b", 0, 0, 0.5], ["Si", "2d", 0, 0.5, 0.75], ["P", "8g", 0.2101, 0.256, 0.628]], "relaxed_in": "r²SCAN", "starting_structure": "a calculated one from the Open Quantum Materials Database"}, "ground_state": {"method": "r²SCAN", "program": "dft", "energy_above_hull_meV_per_atom": 0, "magnetic_order": "none"}, "notes_on_the_results": {"notes": ["HSE06 puts the conduction bottom at Γ, so the electrons' masses may differ from these."]}, "run_times": {"this_property": ["r²SCAN single point with band energies (8 atoms, 4×4×4 k-mesh, bands at 48 k-points): 15 s on 4 vCPUs (AMD EPYC).", "r²SCAN single point with band energies, 5 runs (8 atoms, 4×4×4 k-mesh): from 12 s (bands at 282 k-points) to 18 s (bands at 320 k-points) on 16 vCPUs (Intel Xeon), summing to 74 s.", "BoltzTraP2, band interpolation and Boltzmann transport (8 atoms, 5 bands, 823 irreducible k-points): 28 s on 4 vCPUs (Intel Xeon).", "Together these used 23 vCPU-minutes."]}}